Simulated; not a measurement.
{"formula": "CoNi3Si2", "space_group": "Ibam", "property": "plasma frequency and Fermi velocity", "method": {"name": "r²SCAN", "program": "The DFT code and BoltzTraP2 26.3.1", "known_error": "In our tests on 28 metals, its plasma frequencies missed the measured ones by 13% in the median and were mostly too high, most of all in the magnets Fe and FeSn, at 1.7 and 2.6 times the measured."}, "notes": ["BoltzTraP2 interpolated the bands from 258 irreducible k-points. The sums over the Fermi surface are at 300 K, without spin–orbit coupling. The plasma frequency is Drude's, unscreened. All electrons are taken to have one mean free path λ, which isn't calculated. Correlations that make electrons heavier are left out.", "The remaining notes are on the crystal's structure and ground state.", "r²SCAN puts the magnetic metals Cr, Fe and Co too low in energy beside many of their compounds, so one that has been made can seem unstable, most of all where that element is among its competing phases."], "values": {"plasma_frequency_eV": 3.34, "rms_fermi_velocity_1e5_m_per_s": 3.13, "resistivity_times_mean_free_path_1e-16_ohm_m2": 14.4, "lowest_plasma_frequency_eV": 3.2, "highest_plasma_frequency_eV": 3.44, "resistivity_times_mean_free_path_along_best_axis_1e-16_ohm_m2": 13.7, "resistivity_times_mean_free_path_along_worst_axis_1e-16_ohm_m2": 15.8}, "structure": {"cell": {"a": 4.819, "b": 11.595, "c": 4.828}, "sites": [["Co", "4a", 0, 0, 0.25], ["Ni", "4b", 0.5, 0, 0.25], ["Ni", "8j", 0.2376, 0.3196, 0], ["Si", "8j", 0.2387, 0.1279, 0]], "relaxed_in": "r²SCAN", "starting_structure": "a calculated one from the Alexandria database"}, "ground_state": {"method": "r²SCAN", "program": "dft", "energy_above_hull_meV_per_atom": 105, "magnetic_order": "none"}, "notes_on_the_results": {"notes": ["The plasma frequency is 3.44 eV along a, 3.38 along c and 3.20 along b, with a root mean square of 3.34. On their own k-mesh, these sums have 0.49 states per eV and atom at the Fermi level.", "The resistivity times λ is 13.7 × 10⁻¹⁶ Ω m² along a, 13.9 along c and 15.8 along b, with a harmonic mean of 14.4."]}, "run_times": {"this_property": ["r²SCAN single point with band energies, 3 runs (12 atoms, 320 k-points): from 8 s (bands at 258 k-points) to 13 s (bands at 320 k-points) on 16 vCPUs, summing to 32 s.", "BoltzTraP2, band interpolation and Boltzmann transport, 2 runs (12 atoms, 7 bands): 3 s (258 irreducible k-points) and 4 s (110 irreducible k-points) on 4 vCPUs (AMD EPYC).", "Together these used 9.0 vCPU-minutes."]}}